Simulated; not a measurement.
{"formula": "Ba3Au4As4", "space_group": "C2/m", "property": "optical response and colour of a metal", "method": {"name": "r²SCAN+rVV10", "program": "dft", "known_error": "In our tests on 21 metals, its reflectance near 633 nm missed the measured one by 4 percentage points in the median, but by 19 to 28 in copper, TiN and AuAl₂, and in an earlier test by 38 in VN."}, "notes": ["The spectrum is that of independent particles, without local fields or spin–orbit coupling. The free electrons' damping isn't calculated, but taken as 0.1 eV. The transitions between bands are smeared by 0.1 eV, and their lifetimes, which would smooth peaks and dips, are left out.", "A reflectance is a flat surface's at normal incidence, and the colour is that of its mirror reflection in daylight. They and ε are means over polarisations. The film is free-standing and has that mean ε, and the sunlight is AM1.5G. The sphere is far smaller than the wavelength, and a value for a range is a mean over photon energy.", "r²SCAN+rVV10 puts the filled d bands of Au too high, so any transitions from them begin too low, in a true metal by some tenths of an eV.", "The lowest plasmon is taken as the first energy at which ε₁ rises through zero with an ε₂ under 2, or under 5 if that zero is sharp. The strongest peak of energy loss can lie far higher. Over 8 eV ε₁ often grazes zero, so the plasmon can be many eV wide, and another zero could have counted. Its energy hasn't been tested against measurement."], "values": {"unscreened_plasma_energy_of_free_electrons_eV": 1.8, "least_unscreened_plasma_energy_over_polarisations_eV": 1.44, "polarisation_of_plasmon_and_onset": "in the direction in which the crystal conducts best", "lowest_plasmon_eV": 11.83, "interband_onset_eV": null, "reflectance_percent": {"450 nm": 40, "550 nm": 47, "633 nm": 46, "650 nm": 46}, "permittivity_at_633_nm": {"ε1": 4.8, "ε2": 16}, "interband_ε2": {"0.5 eV": 18, "0.75 eV": 18, "1 eV": 14, "1.25 eV": 14, "1.5 eV": 17, "2 eV": 16, "3 eV": 9.8, "5 eV": 7.6}, "colour_CIELAB": {"L*": 74, "a*": -3, "b*": 6, "C*": 7}, "sunlight_absorbed_by_an_opaque_piece_percent": 56, "daylight_through_a_10_nm_film_percent": 31, "width_of_hyperbolic_range_eV": 0.0, "absorption_of_a_small_sphere_in_water_um2_per_um3": {"400 to 700 nm": 16, "700 to 1350 nm": 4.4}, "mean_interband_ε2_from_800_to_2500_nm": 16}, "structure": {"cell": {"a": 26.536, "b": 4.535, "c": 4.696, "beta": 99.86}, "sites": [["Ba", "2a", 0, 0, 0], ["Ba", "4i", 0.3502, 0, 0.8488], ["Au", "4i", 0.0976, 0, 0.5924], ["Au", "4i", 0.2562, 0, 0.3073], ["As", "4i", 0.1955, 0, 0.7437], ["As", "4i", 0.4507, 0, 0.4448]], "relaxed_in": "r²SCAN+rVV10", "starting_structure": "a calculated one from the Alexandria database"}, "ground_state": {"method": "r²SCAN+rVV10", "program": "dft", "energy_above_hull_meV_per_atom": 57, "magnetic_order": "none"}, "notes_on_the_results": {"notes": ["The free electrons' plasma energy is 1.80 eV (2.0 along b, 1.9 nearly perpendicular to the bc plane and 1.4 at 7° from c). The plasmon is given for light polarised in the direction in which the crystal conducts best. That polarisation's ε₁ first rises through zero at 0.30 eV, but with an ε₂ of 35 that is too damped to count as a plasmon. The lowest zero that is sharp, or has little loss, is the plasmon at 11.83 eV.", "Up to 8 eV, the mean ε₂ of the transitions between bands has a local peak of 19 at 1.7 eV. For light polarised in the direction in which the crystal conducts best, the ε₂ of the transitions between bands is already over 1 at 0.3 eV, the lowest energy that is looked at, so no onset is given. A clear window, in which it stays under 1 just above the plasmon, is looked for only where the plasmon lies under 5 eV.", "At 633 nm, by axis, ε is −2.5 + 25i perpendicular to the bc plane, 7.8 + 17i along b and 9.2 + 7.3i along c. Depending on the polarisation, the reflectance runs from 33 to 59%, a contrast of 26 points.", "The absorption of a small sphere of it in water has no strong, clear peak between 0.5 and 5 eV, but rises to 53 μm² per μm³ by 5 eV. The sphere's plasmon needs ε₁ near −3.5 and a small ε₂.", "From 5.05 eV to 6.83 eV, ε₁ is negative for one polarisation and positive for another, and that is the widest of several such stretches. But to count as hyperbolic it has to be larger in size than ε₂ in both, and no such range is 0.05 eV wide. Within that stretch it comes nearest at 6.32 eV, where ε is −1.0 + 5.6i along b and 0.82 + 5.1i at 38° from a."]}, "run_times": {"this_property": ["r²SCAN+rVV10 single point with independent-particle optics (11 atoms, 240 k-points, 176 bands, k·p interpolation between the k-points): 71 s on 16 vCPUs (AMD EPYC)."]}}